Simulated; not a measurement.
{"formula": "In2Ge2O7", "space_group": "C2/m", "property": "infrared spectrum", "method": {"name": "r²SCAN, from the harmonic vibrations at Γ and the Born charges", "program": "dft", "known_error": "In our tests of r²SCAN on 200 measured infrared and Raman lines of 41 crystals, half of the frequencies were within 1.6% and nine in ten within 7%, soft ones worst, but no intensity was compared with a measurement."}, "notes": ["By symmetry, the optical modes are 8Ag + 7Bg, seen in Raman spectra alone; and 6Au + 9Bu, seen in infrared spectra alone.", "The remaining notes are on the crystal's structure and ground state.", "The gap in r²SCAN is typically 20 to 30% too narrow, by our tests."], "caution": "Some of these results are doubtful; see the notes after them.", "structure": {"cell": {"a": 6.7, "b": 8.825, "c": 4.944, "beta": 102.47}, "sites": [["In", "4g", 0, 0.3072, 0], ["Ge", "4i", 0.2338, 0, 0.407], ["O", "2c", 0, 0, 0.5], ["O", "4i", 0.4087, 0, 0.7269], ["O", "8j", 0.2399, 0.1654, 0.2116]], "relaxed_in": "r²SCAN", "starting_structure": "a measured one from the Crystallography Open Database"}, "values": {"infrared_active_lines": 15, "strongest_line_cm-1": 720, "its_intensity_km_per_mol": 1633, "total_intensity_km_per_mol": 7440, "highest_polar_longitudinal_frequency_cm-1": 1062, "lines": [{"frequency_cm-1": -10, "symmetry": "Bu (⊥ b)", "relative_intensity": 8, "raman_active": false, "kinetic_energy": "O 88%", "motion": "bends Ge₂O₇ groups"}, {"frequency_cm-1": 215, "symmetry": "Bu (⊥ b)", "relative_intensity": 54, "raman_active": false, "kinetic_energy": "O 70%, In 29%"}, {"frequency_cm-1": 270, "symmetry": "Bu (⊥ b)", "relative_intensity": 20, "raman_active": false, "kinetic_energy": "O 82%", "motion": "bends Ge₂O₇ groups"}, {"frequency_cm-1": 410, "symmetry": "Au (∥ b)", "relative_intensity": 37, "raman_active": false, "kinetic_energy": "O 93%", "motion": "bends Ge₂O₇ groups"}, {"frequency_cm-1": 461, "symmetry": "Bu (⊥ b)", "relative_intensity": 69, "raman_active": false, "kinetic_energy": "O 89%", "motion": "bends Ge₂O₇ groups"}, {"frequency_cm-1": 533, "symmetry": "Au (∥ b)", "relative_intensity": 16, "raman_active": false, "kinetic_energy": "O 95%", "motion": "bends Ge₂O₇ groups"}, {"frequency_cm-1": 720, "symmetry": "Bu (⊥ b)", "relative_intensity": 100, "raman_active": false, "kinetic_energy": "O 83%, Ge 17%", "motion": "stretches Ge–O antisymmetrically"}, {"frequency_cm-1": 721, "symmetry": "Au (∥ b)", "relative_intensity": 74, "raman_active": false, "kinetic_energy": "O 86%", "motion": "stretches Ge–O antisymmetrically"}, {"frequency_cm-1": 743, "symmetry": "Bu (⊥ b)", "relative_intensity": 12, "raman_active": false, "kinetic_energy": "O 96%", "motion": "stretches Ge–O symmetrically"}, {"frequency_cm-1": 1020, "symmetry": "Bu (⊥ b)", "relative_intensity": 44, "raman_active": false, "kinetic_energy": "O 95%", "motion": "stretches Ge–O antisymmetrically"}], "all_absorbing_lines_cm-1": [-10, 45, 161, 192, 215, 270, 275, 307, 410, 461, 533, 720, 721, 743, 1020], "their_relative_intensities": [8, 6, 1, 7, 54, 20, 0, 7, 37, 69, 16, 100, 74, 12, 44]}, "ground_state": {"method": "r²SCAN", "program": "dft", "energy_above_hull_meV_per_atom": 0, "magnetic_order": "none"}, "notes_on_the_results": {"notes": ["The Born charges, as means over directions and each element's atoms, are 3.42 for In, 3.63 for Ge and −2.01 for O.", "The lines are at their harmonic, transverse frequencies, and a negative one is imaginary. Stability away from Γ wasn't calculated. Only some are described one by one, mostly the strongest. Intensities are areas, averaged over directions and for a mole of the formula as it's written. A relative one has the largest as 100. Brackets give the direction of the field that is absorbed. Only the main shares of the kinetic energy are given. A line with no motion named may still stretch bonds.", "The lowest vibration at Γ, at 10i cm⁻¹, is too near zero to tell whether the crystal would distort."]}, "run_times": {"this_property": ["r²SCAN DFPT Γ-point phonons, permittivity and Born charges with their ground state (11 atoms, 96 k-points, 192-point k-mesh for the field's response in a reduced basis): 5.2 min on 16 vCPUs (Intel Xeon)."]}}